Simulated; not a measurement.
{"formula": "Mg2Ir2Sn", "space_group": "Immm", "property": "Mössbauer parameters", "of": {"nucleus": "193Ir"}, "method": {"name": "r²SCAN", "program": "dft", "known_error": "These runs use's own PAW data, which differ from the ground state's."}, "notes": ["Spin–orbit coupling is left out, which can move the gradients at and beside Ir and Sn. In our tests it moved some heavy elements' by next to nothing, and Bi's in Bi₂Se₃ by over half."], "values": {"sites": {"Ir": {"isomer_shift_mm_per_s": 0.73, "quadrupole_splitting_mm_per_s": -3.81, "Vzz_1e21_V_per_m2": -24.4, "asymmetry": 0.28, "Vzz_axis": "along b (towards a neighbouring Ir)"}}}, "structure": {"cell": {"a": 4.181, "b": 5.683, "c": 7.645}, "sites": [["Mg", "4i", 0, 0, 0.3027], ["Ir", "4g", 0, 0.2785, 0], ["Sn", "2b", 0, 0.5, 0.5]], "relaxed_in": "r²SCAN", "starting_structure": "a calculated one from the Alexandria database"}, "ground_state": {"method": "r²SCAN", "program": "dft", "energy_above_hull_meV_per_atom": 65, "magnetic_order": "none"}, "notes_on_the_results": {"notes": ["The parameters are for atoms at rest. Velocities are for the γ ray of 73 keV. The splitting has the sign of eQVzz, for the ground level's tabulated quadrupole moment Q of +751 mb (Stone, IAEA, INDC(NDS)-0833, 2021).", "By Löwdin's projections in the DFT code, Ir's d orbitals hold 8.44 electrons, and dxy + dx²−y² − (dxz + dyz)/2 − dz² is +0.28, with z along the axis of Vzz. These counts move charge from anions to cations, so they compare only between sites with like neighbours, and to about 0.03 electron. A positive imbalance makes Vzz more positive, but uneven p orbitals, which aren't counted, often outweigh it.", "The isomer shift is against Ir metal, from the density at the nucleus by a straight line that is fitted to the measured shifts of 7 sites. So few sites make the known error itself unsure, and five of them are complex ions, which we calculated in salts of our own choice."]}, "run_times": {"this_property": ["r²SCAN single point with electric field gradients (5 atoms, 4,800 k-points): 3.0 min on 4 vCPUs (Intel Xeon).", "r²SCAN single point with electric field gradients on a coarser k-mesh as a check (5 atoms, 2,025 k-points): 35 s on 4 vCPUs (Intel Xeon).", "r²SCAN single point (5 atoms, 1,152 k-points): 24 s on 4 vCPUs (AMD EPYC).", "Together these used 16 vCPU-minutes."]}}